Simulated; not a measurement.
{"formula": "Ni5(SeO3)4Br2", "space_group": "P-1", "property": "refractive index and optical absorption", "method": {"name": "r²SCAN+U by independent particles, moved to HSE06's gap, without excitons, local fields, phonons or spin–orbit coupling", "program": "dft", "known_error": "We have no test on magnets, and in our tests on 54 other crystals with direct gaps over 1.2 eV, it missed the refractive index measured below the gap by 3% on average."}, "notes": ["In a magnet one shift for all transitions is crude, and those within an ion's own shell, which colour many such crystals, are missing.", "The onsets share the error of HSE06's gap. In our tests on 44 magnetic insulators of 3d metals, HSE06 missed the measured gap, mostly an edge of absorption, by 0.7 eV on average, and was usually too wide.", "The remaining notes are on the crystal's structure and ground state.", "In our tests on oxides of divalent Mn or Ni, the gap in r²SCAN with a U was mostly too narrow, by up to 1.8 eV.", "r²SCAN+U can choose the wrong magnetic order, or give one to a crystal that really has none."], "values": {"refractive_index_at_long_wavelengths": 1.95, "electronic_permittivity": 3.8, "refractive_index_at_589_nm": 2.0, "refractive_index_at_589_nm_by_polarisation": {"at 35° from c": 1.97, "at 58° from c": 1.99, "at 40° from a": 2.03}, "birefringence_at_long_wavelengths": 0.056, "birefringence_at_589_nm": 0.06, "abbe_number": 28, "onset_of_direct_absorption_at_1_per_μm_eV": 4.4, "onset_above_band_gap_eV": 0.13, "onset_of_direct_absorption_at_10_per_μm_eV": 4.71, "direct_absorption_at_589_nm_per_μm": 0, "efficiency_of_an_ideal_solar_cell_0.5_μm_thick_by_direct_absorption_percent": 0.0}, "structure": {"cell": {"a": 6.451, "b": 7.651, "c": 7.696, "alpha": 68.08, "beta": 74.01, "gamma": 81.64}, "sites": [["Ni", "1a", 0, 0, 0], ["Ni", "2i", 0.1314, 0.6913, 0.4173], ["Ni", "2i", 0.3232, 0.8748, 0.6474], ["Se", "2i", 0.206, 0.1652, 0.2301], ["Se", "2i", 0.3401, 0.3058, 0.6889], ["Br", "2i", 0.2015, 0.6649, 0.0227], ["O", "2i", 0.0413, 0.7991, 0.63], ["O", "2i", 0.1633, 0.4049, 0.5439], ["O", "2i", 0.1598, 0.9595, 0.2096], ["O", "2i", 0.2657, 0.0775, 0.7826], ["O", "2i", 0.3595, 0.0934, 0.3934], ["O", "2i", 0.4223, 0.7006, 0.4773]], "relaxed_in": "r²SCAN+U (U = 2.4 eV on Ni)", "starting_structure": "a measured one from the Crystallography Open Database"}, "ground_state": {"method": "r²SCAN+U", "program": "dft", "energy_above_hull_meV_per_atom": 0, "magnetic_order": "antiferromagnetic"}, "notes_on_the_results": {"notes": ["Every transition is moved up by 1.02 eV, which makes the least direct gap 4.36 eV, as in HSE06. The band gap in HSE06 is 4.27 eV, and without phonons nothing is absorbed between the two.", "The transition across r²SCAN+U's least direct gap is weak: its Kane energy 2|p|²/m is 0.03 eV, as a mean over polarisations. The first transition at that point whose mean Kane energy is 1 eV or more lies 1.91 eV higher.", "Some polarisation reaches 1 per μm at 4.37 eV, and at 4.57 eV all of them do, a spread of 0.20 eV. The first polarisation lies nearly perpendicular to the ac plane and the last at 39° from a, 83° apart.", "Up to 11 eV, the mean ε₂, smoothed, has peaks of 2.5 at 5.3 eV and 4.5 at 7.2 eV."]}, "run_times": {"this_property": ["HSE06 single point with band energies (46 atoms, 12 k-points, bands at 8 k-points, spin-polarised): 2.5 min on 32 vCPUs (AMD EPYC).", "r²SCAN+U single point with independent-particle optics, 2 runs (46 atoms, 72 k-points, spin-polarised): 8.1 min (1 k-point for the optics, 123 empty bands) and 2.4 h (192 empty bands) on 16 vCPUs (AMD EPYC).", "Together these used 42 vCPU-hours."]}}